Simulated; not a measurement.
{"formula": "Hf2TiGa", "space_group": "P4/mmm", "property": "magnetic ground state among collinear orders", "method": {"name": "r²SCAN", "program": "dft", "known_error": "On metals with no moment on V to Ni or in an f shell in our tests, it told rightly whether a magnet has a net moment or is an antiferromagnet in 4 of 7, gave moments to 7 of 18 that have no magnetic order, and made weak magnets' moments several times too large. Its competing phases and elements may have used any of our builds. Put on one zero, their energies agreed within 0.13 meV per atom in nine of ten, but about one magnetic run in fifty ended in another state."}, "notes": ["The moments are spins alone, and a site's is that within a sphere whose radius is about 0.4 of its atom's shortest bond.", "The values with spin–orbit coupling rest on a further run, with no atom moved and the spins started along c. All the others leave it out."], "caution": "Some of these results are doubtful; see the notes after them.", "values": {"magnetic_order": "antiferromagnetic", "kind_of_order_is_decided_in_this_method": true, "net_moment_μB_per_formula_unit": 0.0, "site_moments_μB": {"Ti": [0.63, -0.63]}, "with_spin_orbit": {"sizes_of_spin_moments_μB": {"Ti": 0.75}}, "without_it_on_the_same_k_points": {"sizes_of_spin_moments_μB": {"Ti": 0.76}}, "list_of_orders": [{"order": "the ground state's order (spins opposed in half of the Ti–Ti pairs at 4.25 Å)", "energy_meV_per_magnetic_atom": -6.0}, {"order": "no moments", "energy_meV_per_magnetic_atom": 0}]}, "structure": {"cell": {"a": 4.246, "c": 4.122}, "sites": [["Hf", "2e", 0, 0.5, 0.5], ["Ti", "1a", 0, 0, 0], ["Ga", "1c", 0.5, 0.5, 0]], "relaxed_in": "r²SCAN", "starting_structure": "a calculated one from the Alexandria database"}, "ground_state": {"method": "r²SCAN", "program": "dft", "energy_above_hull_meV_per_atom": 106}, "notes_on_the_results": {"notes": ["By their coarse meshes of k-points, the list's energies can be several meV off.", "Spins are parallel out to 4.12 Å, and opposed in half of the Ti–Ti pairs at 4.25 Å and in half at 5.92 Å. The spins form alternating (100) layers, 4.2 Å apart. Only some starts reach its moments, and DFT often gives such a metal moments that the real one lacks, so this one's may not be real.", "This is the lowest state found from nine collinear starts. The list's distances and energies, per Ti, are from rougher runs with fewer k-points, on the structure relaxed from parallel spins. With the full k-points, and relaxed only where that promised a gain, this state lies 6.0 meV per Ti below the state without moments. Relaxing this order promised next to no gain, so its structure is the one to which the parallel start relaxed."]}}